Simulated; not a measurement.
{"formula": "SbTeBr", "space_group": "P3m1", "property": "one free layer's structure and bands, and the energy to peel it off the crystal", "method": {"name": "r²SCAN+rVV10", "program": "dft", "known_error": "In our tests its exfoliation energies lay within the wide scatter of measurements for three crystals and 35% under the one measurement for a fourth, the gaps of 11 monolayers were on average a fifth narrower than tunnelling spectra give on a substrate (which itself narrows them), and the ionisation energies of three dichalcogenides were within 0.15 eV of the usual values on a substrate, so that with the narrow gaps their affinities came out 0.4 to 0.6 eV too large, while wide-gap BN's ionisation energy was 1.5 eV too small."}, "notes": ["A layer's two faces differ, and the crystal's layers all point one way, so the free layer's energy includes that of the field across it, which the crystal lacks.", "The layer is polar, so its ionisation energies and affinities are for its lower face and then its upper one, by the heights in its structure.", "The layer's values leave out spin–orbit coupling, which can narrow a gap by several tenths of an eV, and move its edges, where they have Sb or Te states.", "The shortest contact between the crystal's layers is Te–Br.", "The layer was relaxed with about 14 Å of vacuum between its images, keeping its symmetry, and wasn't tested for distortions or unstable vibrations. Its cell is converged to about 0.3% by its stress, with any steps made between relaxations in fixed cells.", "The space group and the ground state are the bulk crystal's, as are the sizes of the errors in the later notes, though their warnings about the method hold for the layer too.", "The remaining notes are on the crystal's structure and ground state.", "With spin–orbit coupling a gap in r²SCAN+rVV10 is usually too narrow, so it needn't be nearer the real one than the gap without."], "caution": "Some of these results are doubtful; see the notes after them.", "structure": {"free_layer": {"layer_group_in_its_standard_setting": "p3m1", "cell": {"a": 4.18, "b": 4.18, "gamma": 120.0}, "columns": ["element", "x", "y", "height_Å"], "atoms": [["Sb", 0.0, 0.0, 0.039], ["Te", 0.6667, 0.3333, 1.758], ["Br", 0.3333, 0.6667, -1.758]], "relaxed_in": "r²SCAN+rVV10"}, "bulk_crystal": {"cell": {"a": 4.18, "c": 6.572}, "sites": [["Sb", "1a", 0, 0, 0], ["Te", "1b", "1/3", "2/3", 0.2598], ["Br", "1c", "2/3", "1/3", 0.7159]], "relaxed_in": "r²SCAN+rVV10", "starting_structure": "a calculated one, made by putting other elements into a structure from the Materials Project or the Crystallography Open Database and relaxing it with the learned potential PET-OMat"}}, "values": {"exfoliation_energy_meV_per_Å2": 17.7, "exfoliation_energy_meV_per_atom": 89, "layer_band_gap_eV": 1.62, "layer_gap_is_direct": false, "layer_least_direct_gap_eV": 2.04, "layer_valence_top_at": "a point 0.3 of the way from Γ to K", "layer_conduction_bottom_at": "Γ", "layer_ionisation_energy_eV": [6.45, 5.47], "layer_electron_affinity_eV": [4.83, 3.85], "layer_step_in_vacuum_level_eV": 0.98, "layer_magnetic_order": "none", "layer_thickness_between_outermost_nuclei_Å": 3.52, "layer_strain_when_freed_percent": 0.0, "layer_spacing_in_the_crystal_Å": 6.57, "shortest_contact_between_layers_Å": 3.85}, "ground_state": {"method": "r²SCAN+rVV10", "program": "dft", "energy_above_hull_meV_per_atom": 0, "magnetic_order": "none"}, "notes_on_the_results": {"notes": ["Where the edges lie is less sure than the gap, since other valleys may come close.", "The layer's gap in HSE06 isn't given, since that is set up only for a layer with a gap of its own whose two faces' vacuum levels differ by under 0.5 eV.", "In the DFT code's r²SCAN+rVV10, with no dipole correction, the layer's gap is 1.37 eV with spin–orbit coupling and 1.62 eV without. Without the dipole correction, the field of the layer's images can move both these results, so neither can be set against the 1.62 eV that it has with that correction.", "The gap with spin–orbit coupling isn't given as a value, since its run lacks a dipole correction.", "The remaining notes are on the crystal's structure and ground state.", "At its size, the gap in r²SCAN+rVV10 is typically 20 to 40% too narrow, by our tests, and can be under half the real one."]}, "run_times": {"this_property": ["r²SCAN+rVV10 single point, 8 runs (3 atoms): from 5 s to 14 s (both of those: 384 k-points) on 4 vCPUs (AMD EPYC), summing to 63 s.", "r²SCAN+rVV10 relaxation in a fixed cell (3 atoms, 64 k-points, cell with vacuum, 5 steps): 12 s on 4 vCPUs (AMD EPYC).", "r²SCAN+rVV10 single point with band energies, 10 runs (3 atoms, 36 k-points, cell with vacuum): from 5 s (bands at 12 k-points) to 12 s (bands at 31 k-points) on 4 vCPUs (AMD EPYC), summing to 72 s.", "r²SCAN+rVV10+SOC single point with band energies (3 atoms, 36 k-points, bands at 12 k-points, cell with vacuum): 11 s on 4 vCPUs (AMD EPYC).", "r²SCAN+rVV10+SOC single point with band energies (3 atoms, 36 k-points, with a search for the band edges over many further k-points, cell with vacuum): 8 s on 16 vCPUs (AMD EPYC).", "Together these used 13 vCPU-minutes."]}}